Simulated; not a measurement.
{"formula": "PrNi", "space_group": "Cmcm", "property": "relaxed structure and ground state", "method": {"name": "r²SCAN", "program": "our DFT code", "in_general": "The crystal is relaxed with density functional theory in our DFT code, a plane-wave PAW code, using r²SCAN, a meta-GGA functional, with spin. DFT starts from a learned potential's guess (PET-MAD or PET-OMat) where that lies near the starting structure, and from the starting structure too where the guess goes far. A few collinear magnetic orders are tried wherever a moment survives, and the relaxation keeps the starting symmetry unless such an order lowers it. All this is at 0 K, for perfectly ordered crystals, without zero-point energy, spin–orbit coupling, a Hubbard U or long-range dispersion forces.", "caveats": ["Holding 4f in the core leaves false steps in formation energy. Beyond La's own error against measurement, our sesquioxides in plain r²SCAN are bound too weakly by 0.4 eV for each Pr, 0.25 for Nd and 0.1 for Sm, and too strongly by up to 0.1 for Tb to Er and 0.2 for Tm.", "The steps are smaller in alloys. The energy above competing phases mostly cancels these steps. A frozen 4f shell overstates the lanthanides' contraction. In our r²SCAN tests against measured cells, insulators' volumes were typically 2% too large with Pr or Nd and 1 to 2% too small with Dy to Tm, against 0.5% too large with Y, La or Lu.", "Our PAW files hold the 4f electrons of Pr in the core, as those of a trivalent ion, so its 4f moments and levels are left out unless a method treats that shell by name."]}, "notes": ["Pr is calculated as trivalent, with its 4f electrons held in the core, so their moment and levels are left out. Its PAW file is pslibrary's, regenerated by Quantum ESPRESSO 7.5's atomic code with an added f projector that was set by agreement with VASP.", "Holding 4f in the core leaves false steps in formation energy. Beyond La's own error against measurement, our sesquioxides in plain r²SCAN are bound too weakly by 0.4 eV for each Pr, 0.25 for Nd and 0.1 for Sm, and too strongly by up to 0.1 for Tb to Er and 0.2 for Tm. Gd's and Lu's, with 4f in the valence, are 0.15 and 0.2 too weak on that scale. The steps are smaller in alloys. The energy above competing phases mostly cancels these steps. A frozen 4f shell overstates the lanthanides' contraction. In our r²SCAN tests against measured cells, insulators' volumes were typically 2% too large with Pr or Nd and 1 to 2% too small with Dy to Tm, against 0.5% too large with Y, La or Lu."], "values": {"volume_Å3_per_atom": 22.26, "density_g_per_cm3": 7.44, "formation_energy_eV_per_atom": -0.232, "band_gap_eV": 0.0, "magnetic_order_without_4f_moments": "none"}, "structure": {"cell": {"a": 3.856, "b": 10.713, "c": 4.311}, "sites": [["Pr", "4c", 0, 0.1369, 0.25], ["Ni", "4c", 0, 0.4322, 0.25]], "relaxed_in": "r²SCAN", "starting_structure": "a measured one from the Crystallography Open Database", "before_relaxation": {"space_group": "Cmcm", "cell": {"a": 3.831, "b": 10.543, "c": 4.369}, "sites": [["Pr", "4c", 0, 0.1382, 0.25], ["Ni", "4c", 0, 0.4276, 0.25]]}}, "measured": ["Measured at an unlisted temperature: a = 3.831 Å, b = 10.543 Å and c = 4.369 Å (Physical Review B 68, 134452, 2003; COD 1534001). The relaxed volume is 0.9% larger. In the measured cell, the relaxed fractional coordinates put every atom within 0.05 Å of its measured place."], "notes_on_the_results": {"notes": ["Relaxed PrNi: space group Cmcm, 4 atoms in the primitive cell, 22.26 Å³ per atom, 7.44 g/cm³", "Neighbours: Pr has 7 Ni (2 at 2.92, 4 at 2.99 and 1 at 3.16 Å) and 8 Pr (2 at 3.64, 4 at 3.77 and 2 at 3.86 Å). Ni has 2 Ni at 2.60 Å (112° apart) and 7 Pr (2 at 2.92, 4 at 2.99 and 1 at 3.16 Å).", "Formation energy: −0.232 eV per atom, from double hcp Pr (space group P6_3/mmc) and ferromagnetic fcc Ni (space group Fm-3m).", "Magnetism: no moments. No lower state came from starting with parallel or opposed spins. Pr's 4f moment is left out, since its 4f electrons are held in the core.", "Band gap (r²SCAN): none, so it is a metal. The density of states at the Fermi level, averaged over about 0.1 eV, is 0.77 per eV per atom."]}, "run_times": {"this_calculation": ["Our DFT code, r²SCAN single point, 11 runs: from 6 s (4 atoms, 420 k-points, light settings) to 25 s (8 atoms, 192 k-points, spin-polarised, light settings) on 4 vCPUs (AMD EPYC), summing to 2.5 min.", "Our DFT code, r²SCAN relaxation (4 atoms, 480 k-points, 7 steps): 16 s on 4 vCPUs (AMD EPYC).", "Our DFT code, r²SCAN relaxation (4 atoms, 2,352 k-points, 7 steps): 21 s on 16 vCPUs (AMD EPYC).", "Our DFT code, r²SCAN single point with band energies (4 atoms, 480 k-points, bands at 418 k-points): 16 s on 4 vCPUs (AMD EPYC).", "Together these used 18 vCPU-minutes."]}}